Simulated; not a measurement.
{"formula": "C10H10F6O", "space_group": "P-1", "property": "effective masses", "method": {"name": "r²SCAN+rVV10 without spin–orbit coupling or phonons, as the bare bands' conductivity masses, averaged over each edge's carriers at 300 K", "program": "The DFT code and BoltzTraP2 26.3.1"}, "notes": ["A carrier's mass is the harmonic mean over directions.", "The distance to the next band is the least at one k-point, among the states within 0.1 eV of the edge.", "A density-of-states mass gives the effective density of states at 300 K, and can lie under the conductivity mass where a band isn't parabolic.", "Values are capped at 50 mₑ. A heavier mass is only rough, and the interpolation's noise can make it far too light.", "Coordinates of k are in the reciprocal axes of the conventional cell.", "The remaining notes are on the crystal's structure and ground state.", "In a crystal of molecules, the gap in r²SCAN+rVV10 was typically 35 to 45% narrower than by G₀W₀ in our tests."], "caution": "Some of these results are doubtful; see the notes after them.", "structure": {"cell": {"a": 5.923, "b": 7.733, "c": 10.995, "alpha": 80.12, "beta": 86.78, "gamma": 79.45}, "sites": [["C", "2i", 0.02, 0.24, 0.3766], ["C", "2i", 0.0301, 0.0551, 0.3425], ["C", "2i", 0.065, 0.045, 0.205], ["C", "2i", 0.1317, 0.8505, 0.8775], ["C", "2i", 0.1515, 0.6551, 0.8819], ["C", "2i", 0.2187, 0.6552, 0.6124], ["C", "2i", 0.2421, 0.4541, 0.6124], ["C", "2i", 0.3439, 0.5429, 0.865], ["C", "2i", 0.3575, 0.3551, 0.8446], ["C", "2i", 0.4067, 0.334, 0.7073], ["H", "2i", -0.0048, 0.5989, 0.8942], ["H", "2i", 0.0877, 0.2262, 0.4694], ["H", "2i", 0.087, 0.905, 0.1946], ["H", "2i", 0.0972, 0.8803, 0.9712], ["H", "2i", 0.1303, 0.3192, 0.317], ["H", "2i", 0.1277, 0.9934, 0.6235], ["H", "2i", 0.1723, 0.9646, 0.3913], ["H", "2i", 0.2256, 0.0905, 0.171], ["H", "2i", 0.2943, 0.8928, 0.8459], ["H", "2i", 0.3129, 0.4269, 0.5218], ["O", "2i", 0.3909, 0.721, 0.5918], ["F", "2i", 0.0315, 0.3992, 0.6313], ["F", "2i", 0.156, 0.2992, 0.8799], ["F", "2i", 0.3782, 0.6352, 0.3226], ["F", "2i", 0.4035, 0.1614, 0.6983], ["F", "2i", 0.4494, 0.4056, 0.1511], ["F", "2i", 0.4737, 0.7578, 0.0881]], "relaxed_in": "r²SCAN+rVV10", "starting_structure": "a measured one from the Crystallography Open Database"}, "values": {"electron_mass_mₑ": 6.8, "electron_masses_by_direction_mₑ": {"at 4° from a": 2.8, "at 6° from b": 12, "normal to the ab plane": "over 50"}, "electron_density_of_states_mass_mₑ": 6.3, "effective_density_of_conduction_states_at_300_K_per_cm3": 4e+20, "conduction_bottom_at": "Γ", "distance_to_the_next_conduction_band_eV": 0.27, "hole_mass_mₑ": 17, "hole_masses_by_direction_mₑ": {"at 2° from [1−10]": 6.8, "at 17° from [110]": 43, "normal to the ab plane": "over 50"}, "hole_density_of_states_mass_mₑ": 14, "effective_density_of_valence_states_at_300_K_per_cm3": 1.3e+21, "valence_top_at": "near k = (−0.17, 0.22, 0.46)", "distance_to_the_next_valence_band_eV": 0.11}, "ground_state": {"method": "r²SCAN+rVV10", "program": "dft", "energy_above_hull_meV_per_atom": 284, "magnetic_order": "none"}, "notes_on_the_results": {"notes": ["Electrons, whose edge lies at Γ: 2.83 mₑ at 4° from a, 11.6 at 6° from b and 600 normal to the ab plane, with a harmonic mean of 6.79. Their density-of-states mass, with all bands and valleys, is 6.31 mₑ. At the edge's own wavevector, the next band lies 0.39 eV higher. Among the states within 0.1 eV of the edge, that vertical distance falls to about 0.27 eV.", "Holes, whose edge lies at a point near k = (−0.17, 0.22, 0.46): 6.84 mₑ at 2° from [1−10], 42.7 at 17° from [110] and 220 normal to the ab plane, with a harmonic mean of 17.2. Their density-of-states mass, with all bands and valleys, is 13.8 mₑ. At the edge's own wavevector, the next band lies 0.24 eV lower. Among the states within 0.1 eV of the edge, that vertical distance falls to about 0.11 eV.", "HSE06 puts the valence top at zone-boundary point k = (0.5, 0, 0.5), so the holes' masses may differ from these.", "The remaining notes are on the crystal's structure and ground state.", "Its volume ends 8% smaller than in the measured structure from which it began. The calculation leaves out thermal and zero-point expansion."], "on_the_method": {"known_error": "We have no test on crystals of molecules or on bands as narrow as its electrons' and holes', whose masses depend strongly on the functional, and whose real carriers often hop as small polarons."}}, "run_times": {"this_property": ["r²SCAN+rVV10 single point with band energies, 5 runs (54 atoms, 24 k-points): from 7 s (bands at 1 k-point) to 47 s (bands at 320 k-points) on 16 vCPUs, summing to 2.1 min.", "BoltzTraP2, band interpolation and Boltzmann transport (54 atoms, 6 bands, 322 irreducible k-points): 3 s on 4 vCPUs (Intel Xeon).", "Together these used 34 vCPU-minutes."]}}